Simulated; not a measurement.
{"title": "Hydrogen abstraction by a radical, on α-cristobalite SiO₂(101) with 4.9 single silanols per nm²: first HfCp(NMe₂)₃ binds at O–H and loses NMe₂ as HNMe₂; and in this step the radical O takes a hydrogen from the grafted group's NMe₂", "sort": "hydrogen abstraction by a radical", "process": "Steps of this sort occur in a plasma's half-cycle of atomic layer deposition. These molecules and this surface are one of many combinations that were calculated for comparison, and need not be a working process.", "equation": "O–Hf(C₅H₅)(NMe₂)₂* + O → O–Hf(C₅H₅)(NMe₂)(NMeCH₂)* + OH", "notation": "A star marks what is bound to the surface. The atoms before a grafted atom count the surface's hydrogens that its ligands have taken, and it may be bonded to more. Cp is cyclopentadienyl and NMe₂ is dimethylamido.", "surface": "α-cristobalite SiO₂(101) with 4.9 single silanols per nm², carrying the product of O–H* + HfCp(NMe₂)₃ → O–Hf(C₅H₅)(NMe₂)₂* + HNMe₂. Its Hf atom is bonded to one O of the face's own", "molecules": ["HfCp(NMe₂)₃, (cyclopentadienyl)tris(dimethylamido)hafnium", "O, oxygen atom"], "series": [{"series": "on several surfaces: first HfCp(NMe₂)₃ binds at X–H and loses NMe₂ as HNMe₂; and in this step the radical O takes a hydrogen from the grafted group's NMe₂", "what_changes": "the surface", "here": "α-cristobalite SiO₂(101) with 4.9 single silanols per nm²"}, {"series": "on α-cristobalite SiO₂(101) with 4.9 single silanols per nm²: first M(C₅H₅)(NMe₂)₃ binds at O–H and loses NMe₂ as HNMe₂; and in this step the radical O takes a hydrogen from the grafted group's NMe₂", "what_changes": "the central atom M", "here": "Hf"}, {"series": "on α-cristobalite SiO₂(101) with 4.9 single silanols per nm²: first a precursor of Hf binds at O–H and loses NMe₂ as HNMe₂; and in this step the radical O takes a hydrogen from the grafted group's NMe₂", "what_changes": "the rest of the precursor", "here": "HfCp(NMe₂)₃"}, {"series": "on α-cristobalite SiO₂(101) with 4.9 single silanols per nm²: first HfCp(NMe₂)₃ binds at O–H and loses NMe₂ as HNMe₂; and in this step the radical R takes a hydrogen from the grafted group's NMe₂", "what_changes": "the radical R", "here": "O"}], "method": {"slab": "The slab was cut from the bulk crystal, with two sheets of tetrahedra. Its lowest layers are held at the bulk's places, and their cut bonds are capped with H. Its top was annealed with the learned potential PET-MAD-S 1.6, and r²SCAN+rVV10 then chose among several forms. The cell has r²SCAN+rVV10's own lattice constants. For this record DFT relaxed all but the 40 held atoms of the slab's 140 (HfSi₃₂C₉H₃₂N₂O₆₄), in a periodic cell of 12.86 by 12.86 Å at 99° (1.63 nm²) that is 27.5 Å high.", "dft": "Plane-wave PAW DFT in our DFT code, with a cutoff of 540 eV (around which the plane waves fade out), the Γ point alone, Gaussian smearing of 0.01 eV and a dipole correction. Each gas is one molecule in a box, at the same cutoff. Structures were converged on r²SCAN+rVV10's own forces, to 0.03 eV/Å unless a doubt says otherwise, by our optimiser, in which a learned potential only chooses the next point. Each energy is then a single point with a search for lower electronic states, magnetic ones included. The values in HSE06-D3(BJ), rev-vdW-DF2, RPBE and ωB97M-V are such single points on r²SCAN+rVV10's structures, and not those methods' own minima or saddles. RPBE has no dispersion term, so can put a state that dispersion binds, as it does a large adsorbed molecule, far too high.", "search": "The radical was set down by rule at the 2 most open sites, and the path was sought in DFT from there. A wider search, with a learned potential, gave no path that DFT followed without other bonds changing. Another path, or another reaction altogether, may exist.", "zero_point_terms": "They are harmonic, from the vibrations of 7 atoms at and around the reacting bonds, with all the others held. Each is for r²SCAN+rVV10's own states, and needn't suit a method whose value is between others.", "warnings": "The optimiser's points go through the program's interface for dynamics, which can warn of a trajectory's energy whenever the search jumps to an unrelated structure. A real change of electronic state at a given structure shows against its single point, and is then listed as a doubt."}, "known_errors": ["This sort of step hasn't been checked against measurements. Where 17 of our saddles' energies from the gas were set against experiments, mostly for small molecules on silicon and metals, r²SCAN+rVV10 was off by 0.38 eV on average (70% of their mean size), and too low in 16. On the same structures the error was 0.30 eV (55%) in rev-vdW-DF2, 0.28 eV (51%) in RPBE.", "On our structures, mostly of non-metals, VASP's single points repeated 133 of r²SCAN+rVV10's barriers to 0.008 eV on average (1% of their mean size), and 159 reaction energies to 0.012 eV (1%). A finer k-mesh moved such values by under 0.01 eV on average (under 1%), and by 0.17 eV at most.", "Energies are electronic ones, extrapolated to no smearing, with no zero-point, thermal or entropy terms and no spin–orbit coupling. They hold for this slab and coverage, and the slab's size wasn't varied for this case."], "reacting_bonds": {"where_the_product's_search_began": "from a CH₃ bonded to one Hf and one N", "bonds_to_form": ["O141–H139"], "bonds_to_break": ["C134–H139"]}, "outcome": "No path for this step was found, so the barrier is unknown. One search ended thus: “It reacted in another way first.” The surface after the step is the product that the potential put first, relaxed by DFT. The lowest product found is another.", "values": [{"quantity": "barrier", "definition": "No path was found.", "eV": null}, {"quantity": "reaction energy", "definition": "The energy of the products apart less that of the reactants apart. It's negative where the step releases energy.", "eV": {"r²SCAN+rVV10": -0.68, "HSE06-D3(BJ)": -0.51, "rev-vdW-DF2": -0.73, "RPBE": -0.72, "ωB97M-V": -0.45}, "agreement": "The slab's 4 methods with dispersion agree on the sign, and span 0.28 eV, or 41% of r²SCAN+rVV10's value. RPBE, without dispersion, has the same sign as r²SCAN+rVV10.", "zero_point_term_to_add_eV": {"r²SCAN+rVV10": -0.15}}, {"quantity": "reaction energy to the lowest product found", "definition": "The same equation's energy, to the lowest product of a separate search over sites and conformers, which a learned potential proposed and DFT relaxed. No path to that product was calculated. This case's series take this value. Its route or site, before it relaxed: from a CH₃ bonded to one N. In it C132 is bonded to H137, H135 and N133.", "eV": {"r²SCAN+rVV10": -0.74, "HSE06-D3(BJ)": -0.57, "rev-vdW-DF2": -0.78, "RPBE": -0.78, "ωB97M-V": -0.48}, "agreement": "The slab's 4 methods with dispersion agree on the sign, and span 0.30 eV, or 41% of r²SCAN+rVV10's value. RPBE, without dispersion, has the same sign as r²SCAN+rVV10."}], "states": {"about": "All of these are r²SCAN+rVV10's, unless a key names another method. An atom's number is its place in the cell, and a bonded neighbour is any atom within about 1.3 times the sum of the covalent radii, which at a saddle can be a mere contact. Stiff vibrations are the harmonic ones above 1300 cm⁻¹, of the atoms around the reacting bonds alone. Atoms' moments are Hirshfeld's. A slab's gap and edges are those of the whole thin slab at its k-points, surface states and underside included, so they aren't the material's own. Where a molecule has no bound empty level, its LUMO is a state of its box. The dipole is the whole cell's, and is positive where its positive end is on top.", "in_order": [{"state": "the surface before the step", "is": "a minimum", "lengths_Å": {"C134–H139": 1.1}, "stiff_vibrations_per_cm": [1449, 1456, 1517, 2952, 3015, 3040], "bonded_neighbours_Å": {"C134": "H140 1.10, H138 1.10, H139 1.10, N133 1.46, Hf112 2.80", "H139": "C134 1.10"}, "bader_charges_e": {"C134": 0.35, "H139": 0.0}, "gap_eV": {"r²SCAN+rVV10": 4.27, "HSE06-D3(BJ)": 5.05}, "band_edges_from_the_vacuum_eV": {"r²SCAN+rVV10": {"highest_filled": -5.33, "lowest_empty": -1.06}, "HSE06-D3(BJ)": {"highest_filled": -5.92, "lowest_empty": -0.87}}, "dipole_e_Å": 0.47}, {"state": "the arriving gas", "is": "an atom of O", "bonded_neighbours_Å": {"O141": "none"}, "bader_charges_e": {"O141": 0.0}, "moments_muB": {"molecule": 2.0, "O141": 2.0}}, {"state": "the surface after the step", "is": "a minimum", "stiff_vibrations_per_cm": [1488, 3108, 3223], "bonded_neighbours_Å": {"C134": "H138 1.08, H140 1.09, N133 1.37, Hf112 2.76"}, "bader_charges_e": {"C134": 0.36}, "moments_muB": {"cell": 1.0, "C134": 0.51, "Hf112": 0.15, "N133": 0.14}, "gap_eV": {"r²SCAN+rVV10": 1.6, "HSE06-D3(BJ)": 2.3}, "band_edges_from_the_vacuum_eV": {"r²SCAN+rVV10": {"highest_filled": -3.56, "lowest_empty": -1.96}, "HSE06-D3(BJ)": {"highest_filled": -3.92, "lowest_empty": -1.62}}, "dipole_e_Å": 0.46}, {"state": "the leaving gas", "is": "a molecule of HO", "lengths_Å": {"O141–H139": 0.97}, "stiff_vibrations_per_cm": [3715], "bonded_neighbours_Å": {"H139": "O141 0.97", "O141": "H139 0.97"}, "bader_charges_e": {"H139": 0.56, "O141": -0.56}, "moments_muB": {"molecule": 1.0, "O141": 0.96}, "homo_lumo_gap_eV": {"r²SCAN+rVV10": 2.34, "HSE06-D3(BJ)": 4.1}}]}, "structures": {"about": "Positions in Å of the reacting groups and the atoms that hold them, with the vacuum along +z. The slab is periodic in its plane, so two bonded atoms may be printed a cell apart. The minima and saddles are r²SCAN+rVV10's.", "the surface before the step": "Hf112 1.25 11.33 15.88; N133 -0.69 11.17 16.37; C134 -1.40 12.15 15.57; H138 -0.71 12.71 14.92; H139 -1.92 12.90 16.19; H140 -2.14 11.68 14.91", "the surface after the step": "Hf112 1.20 11.30 15.85; N133 -0.81 11.13 16.30; C134 -1.42 12.13 15.60; H138 -0.87 13.03 15.37; H140 -2.38 11.96 15.12"}, "run_times": ["search for the lowest product with the learned potential PET-MAD and D3(BJ), 2 runs (141 to 150 atoms): 551 to 647 s each on 16 vCPUs (Intel Xeon).", "first guesses at the step's saddles with the learned potential PET-MAD and D3(BJ) (150 atoms): 430 s on 16 vCPUs (Intel Xeon).", "relaxations with a learned potential, and not DFT (140 atoms): 47 s on one shared H100.", "checks of the proposed structures with the learned potential PET-MAD and D3(BJ) (150 atoms): 74 s on 8 vCPUs (AMD EPYC).", "r²SCAN+rVV10 relaxation in our DFT code, with the learned potential PET-MAD choosing the steps, 16 runs (112 to 140 atoms): 32 to 615 s each on 16 vCPUs (AMD EPYC).", "r²SCAN+rVV10 single point in our DFT code, with a search for lower electronic states, 16 runs (112 to 140 atoms): 43 to 219 s each on 16 vCPUs (AMD EPYC, Intel Xeon).", "r²SCAN+rVV10 relaxation of a molecule in our DFT code, with the learned potential PET-MAD choosing the steps (38 atoms): 103 s on 16 vCPUs (AMD EPYC).", "r²SCAN+rVV10 single point of a molecule in our DFT code, with a search for lower electronic states (38 atoms): 48 s on 16 vCPUs (AMD EPYC).", "r²SCAN+rVV10 relaxation of a molecule in our DFT code, with the learned potential PET-MAD choosing the steps, 2 runs (1 to 2 atoms): 26 to 31 s each on 8 vCPUs (AMD EPYC).", "r²SCAN+rVV10 single point of a molecule in our DFT code, with a search for lower electronic states, 2 runs (1 to 2 atoms): 25 to 31 s each on 8 vCPUs (AMD EPYC).", "r²SCAN+rVV10 search for saddles and their ends in our DFT code, with the learned potential PET-MAD choosing the steps (141 atoms): 13,948 s on 16 vCPUs (AMD EPYC).", "rev-vdW-DF2 single point in our DFT code, with a search for lower electronic states, 6 runs (139 to 140 atoms): 69 to 268 s each on 16 vCPUs (AMD EPYC, Intel Xeon).", "RPBE single point in our DFT code, with a search for lower electronic states, 6 runs (139 to 140 atoms): 44 to 96 s each on 16 vCPUs (AMD EPYC, Intel Xeon).", "HSE06-D3(BJ) single point in our DFT code, with a search for lower electronic states, 6 runs (139 to 140 atoms): 14 to 23 s each on one H200.", "ωB97M-V single point in our DFT code, with a search for lower electronic states, 6 runs (139 to 140 atoms): 25 to 46 s each on one H200.", "rev-vdW-DF2 single point of a molecule in our DFT code, with a search for lower electronic states, 2 runs (1 to 2 atoms): 21 to 24 s each on 8 vCPUs (AMD EPYC, Intel Xeon).", "RPBE single point of a molecule in our DFT code, with a search for lower electronic states, 2 runs (1 to 2 atoms): 10 to 13 s each on 8 vCPUs (AMD EPYC, Intel Xeon).", "HSE06-D3(BJ) single point of a molecule in our DFT code, with a search for lower electronic states, 2 runs (1 to 2 atoms): 10 to 18 s each on 8 vCPUs (AMD EPYC, Intel Xeon).", "ωB97M-V single point of a molecule in our DFT code, with a search for lower electronic states, 2 runs (1 to 2 atoms): 20 to 55 s each on 8 vCPUs (AMD EPYC, Intel Xeon).", "r²SCAN+rVV10 force constants by finite differences in our DFT code, 4 runs (139 to 140 atoms): 465 to 940 s each on 16 vCPUs (AMD EPYC, Intel Xeon).", "r²SCAN+rVV10 force constants by finite differences in our DFT code, 2 runs (1 to 2 atoms): 32 to 198 s each on 8 vCPUs (AMD EPYC, Intel Xeon).", "search for the step's paths with the learned potential PET-MAD and D3(BJ) (141 atoms): 5,349 s on 16 vCPUs (AMD EPYC)."]}